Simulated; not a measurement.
{"material": "amorphous Y₃₈Al₃₄Hf₂₈ oxynitride with 44% N", "nominal_atomic_percent": {"Al": 14.5, "Hf": 11.94, "N": 25.23, "O": 32.11, "Y": 16.21}, "how_its_cells_were_made": "The learned potential PET-MAD-S 1.6 cooled 6 melts of about 102 atoms (starting temperature 4300 to 4500 K) at 95 to 99 K/ps, with its pressure corrected to DFT's, to 45% of their starting temperature, and then to 300 K in a few ps. VASP, in r²SCAN+rVV10 without spin, then relaxed each glass's atoms and volume at 0 K. Springs kept the hot anions from pairing. So fast a quench leaves more disorder than a real glass has, and the composition may really crystallise or unmix.", "cell": "Number 1 of 6. One cell's values scatter about the glass's.", "atoms_in_the_cell": {"Al": 15, "Hf": 12, "N": 26, "O": 33, "Y": 17}, "structure": {"method": "A learned potential's quench, last relaxed in r²SCAN+rVV10 by our DFT code.", "cubic_cell_side_angstrom": 11.147, "positions_angstrom": {"Al": [[3.07, 10.07, 7.45], [1.49, 8.3, 3.7], [3.81, 3.03, 2.72], [3.04, 4.47, 0.04], [6.11, 5.75, 3.9], [5.85, 0.37, 6.0], [9.42, 1.98, 2.51], [6.87, 7.9, 9.84], [1.6, 5.82, 5.51], [1.28, 1.52, 8.14], [10.15, 7.21, 5.11], [8.41, 10.26, 4.16], [4.88, 10.64, 11.07], [2.36, 0.48, 3.77], [7.34, 6.44, 6.41]], "Hf": [[6.98, 3.81, 7.01], [7.63, 9.16, 6.86], [10.22, 8.52, 1.98], [4.64, 6.71, 7.57], [4.03, 8.03, 10.41], [1.61, 7.71, 7.62], [6.29, 4.0, 1.73], [8.57, 5.81, 0.68], [2.96, 9.64, 1.72], [0.06, 10.35, 5.54], [5.77, 4.7, 9.69], [8.49, 4.29, 4.0]], "N": [[5.83, 9.17, 10.61], [7.93, 7.58, 0.24], [1.19, 4.16, 10.54], [2.72, 9.74, 3.92], [10.89, 8.68, 4.17], [8.18, 8.66, 8.73], [8.76, 7.52, 6.21], [1.38, 9.51, 6.83], [2.73, 6.04, 6.89], [7.68, 5.42, 8.0], [4.08, 7.96, 1.33], [5.5, 6.71, 9.45], [7.34, 4.19, 11.07], [2.44, 3.91, 1.8], [3.04, 9.95, 10.83], [4.81, 4.46, 3.51], [7.04, 5.03, 5.27], [9.16, 10.36, 5.9], [5.97, 7.76, 6.43], [6.52, 10.53, 4.56], [10.53, 9.58, 0.3], [7.48, 5.55, 2.57], [3.44, 8.41, 8.28], [7.75, 2.79, 2.67], [4.96, 4.55, 7.53], [1.9, 6.52, 3.86]], "O": [[9.88, 5.49, 10.19], [2.62, 2.54, 7.29], [6.88, 11.12, 7.37], [10.3, 3.11, 3.64], [10.33, 2.39, 1.02], [3.43, 1.9, 4.05], [1.26, 8.39, 1.89], [8.92, 1.04, 9.57], [5.11, 2.3, 1.75], [0.76, 1.29, 9.87], [9.06, 0.45, 3.24], [2.15, 0.53, 2.01], [4.94, 10.51, 1.76], [5.38, 7.3, 3.56], [2.79, 6.22, 10.49], [1.46, 4.12, 5.06], [10.41, 6.41, 1.6], [11.12, 0.81, 7.1], [4.77, 4.95, 0.57], [0.2, 6.63, 6.37], [4.35, 10.65, 6.4], [8.75, 2.84, 6.16], [5.54, 2.11, 6.2], [2.6, 0.29, 8.43], [0.85, 0.82, 4.61], [5.24, 0.94, 10.22], [6.61, 2.77, 8.74], [0.39, 7.7, 9.19], [10.0, 5.65, 4.26], [3.87, 3.55, 9.82], [7.42, 0.15, 0.83], [0.26, 3.23, 7.96], [8.39, 9.0, 2.85]], "Y": [[6.49, 0.8, 2.66], [3.63, 6.15, 2.42], [6.35, 8.49, 1.69], [7.2, 1.86, 10.64], [4.78, 9.04, 4.79], [11.12, 2.65, 5.69], [4.52, 1.81, 8.4], [3.89, 3.58, 5.64], [1.05, 10.16, 9.93], [1.32, 2.06, 0.73], [2.23, 4.36, 8.46], [10.39, 3.28, 9.93], [8.84, 0.97, 7.38], [8.59, 10.09, 10.59], [9.48, 6.82, 8.32], [0.63, 6.4, 10.94], [0.55, 4.8, 2.99]]}}, "density": {"method": "The volume that VASP's r²SCAN+rVV10 gave after the learned potential's quench.", "known_error": "It was 4% from the measured density (root mean square) in 45 oxide glasses and dense films.", "g_per_cm3": 5.93}, "thermal_conductivity": {"method": "Calculated by the harmonic theory of Allen and Feldman, in r²SCAN+rVV10 without spin, by our plane-wave PAW DFT code. That relaxed the cell's atoms again at its volume, to 0.003 eV/Å, and found its force constants by perturbation theory, at 500 eV and Γ. They were interpolated to 4×4×4 wavevectors, with the long-ranged forces of the Born charges. A mode's diffusivity sums its couplings to the others by the heat flux, and we gave that sum's delta function a Gaussian's standard deviation of 1.2 meV, which is four spacings of the lower half of the modes. The modes have Bose–Einstein statistics, and the structure is frozen at every temperature. Anharmonicity, the long free paths of sound waves, any electrons' heat and a film's interfaces are left out.", "known_error": "It usually reads low, and it failed its check on films. For about 55 bulk oxide glasses at room temperature, it gave a median 0.8 of the measured value, and 0.65 to 1.1 for eight in ten. About a quarter of those were measured as diffusivities, which we multiplied by our own heat capacities. For 19 oxide and nitride films the median was 0.8 too, but that range was 0.5 to 1.6, and it predicted the changes between one laboratory's films no better than assuming none. In–Zn and In–Ga–Zn oxides read 0.45 to 0.75, and no oxide of Hf or Zr could be checked. Other temperatures are nearly unchecked, and the cold values can be much lower still, as Si₃N₄'s was at 100 K.", "at_300_k_w_per_m_k": 0.757, "along_x_y_and_z_at_300_k_w_per_m_k": [0.786, 0.706, 0.779], "by_temperature_w_per_m_k": {"100 K": 0.369, "150 K": 0.511, "200 K": 0.62, "250 K": 0.699, "300 K": 0.757, "400 K": 0.83, "500 K": 0.871, "600 K": 0.895}}, "dielectric_response": {"method": "Perturbation theory in r²SCAN+rVV10 by our DFT code, on a shifted 2×2×2 mesh, with the ions' part from the harmonic modes at Γ. One soft mode can dominate that part in a cell.", "known_error": "These weren't themselves checked against measurements. In 356 oxide cells both constants were a median 2% above those of a method in VASP, whose static constant erred by about 25% against measured oxides. That one was 1.6 to 1.8 times too high for five of nine films with much La or Zr, and only 0.4 to 0.6 of the four highest measured constants, those of Nb₂O₅, SrTa₂O₆, LaLuO₃ and a bismuth borate.", "electronic_dielectric_constant": 4.68, "static_dielectric_constant": 16.8, "mean_born_charges_e": {"Al": 2.66, "Hf": 4.27, "N": -2.88, "O": -2.42, "Y": 3.73}}, "run_times": ["r²SCAN+rVV10 relaxation, perturbation theory with a field and Allen–Feldman sums in our DFT code (103 atoms): 655 s on 16 vCPUs (AMD EPYC)."]}